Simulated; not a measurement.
{"formula": "TiVBr6", "space_group": "P-31m", "property": "electric field gradients and quadrupole couplings", "method": {"name": "r²SCAN+U+rVV10 (U = 1.4 eV on Ti and 1 eV on V)", "program": "dft", "known_error": "In our tests on 74 crystals, none a known magnet or with a U, 83 quadrupole couplings lay typically 10% from the measured ones, but small ones can be far off, and in four salts with nearly degenerate d orbitals Fe's Mössbauer splittings were mostly 1.6 to 3 times too large."}, "notes": ["The gradients are for atoms at rest. Vzz is the tensor's principal value of largest size. A coupling is the size of eQVzz/h, for the isotope's tabulated quadrupole moment Q (Stone, IAEA, INDC(NDS)-0833, 2021).", "The gradients are those of the magnetic state, whose order, uneven filling of the orbitals or slight distortion can give a site a gradient or an asymmetry that the structure's symmetry forbids. Where it makes a site's atoms differ, the largest is given. An NQR line leaves out the hyperfine field of that order, which would split it.", "The remaining notes are on the crystal's structure and ground state.", "In our tests on five chlorides and bromides, the gap in r²SCAN with a U was up to 1.5 eV too narrow.", "r²SCAN+U+rVV10 can choose the wrong magnetic order, or give one to a crystal that really has none."], "caution": "The crystal's structure or ground state is in some doubt; see the notes after the results.", "values": {"sites": {"Ti": {"Vzz_1e21_V_per_m2": -2.2, "asymmetry": 0.0, "isotope": "49Ti", "quadrupole_coupling_size_MHz": 13.1, "highest_NQR_line_MHz": 2.81}, "V": {"Vzz_1e21_V_per_m2": 0.92, "asymmetry": 0.0, "isotope": "51V", "quadrupole_coupling_size_MHz": 1.16, "highest_NQR_line_MHz": 0.248}, "Br": {"Vzz_1e21_V_per_m2": -20.3, "asymmetry": 0.57, "Vzz_axis": "at right angles to c", "isotope": "79Br", "quadrupole_coupling_size_MHz": 151, "highest_NQR_line_MHz": 79.6}}}, "structure": {"cell": {"a": 6.516, "c": 6.189}, "sites": [["Ti", "1a", 0, 0, 0], ["V", "1b", 0, 0, 0.5], ["Br", "6k", 0.3127, 0, 0.2418]], "relaxed_in": "r²SCAN+U+rVV10 (U = 1.4 eV on Ti and 1 eV on V)", "starting_structure": "a calculated one from the Open Quantum Materials Database"}, "ground_state": {"method": "r²SCAN+U+rVV10", "program": "dft", "energy_above_hull_meV_per_atom": 20, "magnetic_order": "antiferromagnetic"}, "notes_on_the_results": {"notes": ["By Löwdin's projections, Br's p orbital along the axis of Vzz holds 1.89 electrons, and the two across it 1.73 each on average. These counts move charge from anions to cations, so they compare only between sites with like neighbours, and to about 0.03 electron. In our tests an imbalance of under 0.2 electron followed the gradient poorly.", "The remaining notes are on the crystal's structure and ground state.", "The electrons with a U may settle in several states, and this is the lowest that a search found in this cell."]}, "run_times": {"this_property": ["r²SCAN+U+rVV10 single point with electric field gradients (16 atoms, 96 k-points, spin-polarised): 45 s on 16 vCPUs (Intel Xeon).", "r²SCAN+U+rVV10 single point (16 atoms, 96 k-points, spin-polarised): 42 s on 16 vCPUs (Intel Xeon).", "Together these used 23 vCPU-minutes."]}}